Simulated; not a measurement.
{"formula": "CoMnCrO4", "space_group": "Imma", "property": "a calculation that gave no result", "of": {"calculation": "magnetocrystalline anisotropy", "settings": {"functional": "r2SCAN", "self-consistent": false}}, "method": {"name": "magnetocrystalline anisotropy, for the crystal as relaxed in r²SCAN+U (U = 2.3 eV on Co, 1.7 eV on Mn and 1 eV on Cr)", "program": "dft"}, "notes": ["The remaining notes are on the crystal's structure and ground state.", "In our tests on oxides, the gap in r²SCAN with a U missed measured ones by 0.5 eV on average, and was about as often too wide as too narrow.", "r²SCAN+U can choose the wrong magnetic order, or give one to a crystal that really has none."], "caution": "The crystal's structure or ground state is in some doubt; see the notes after the results.", "structure": {"cell": {"a": 5.86, "b": 5.899, "c": 8.348}, "sites": [["Co", "4c", 0.25, 0.25, 0.25], ["Mn", "4e", 0, 0.25, 0.6244], ["Cr", "4a", 0, 0, 0], ["O", "8h", 0, 0.0333, 0.2379], ["O", "8i", 0.2253, 0.25, 0.0182]], "relaxed_in": "r²SCAN+U (U = 2.3 eV on Co, 1.7 eV on Mn and 1 eV on Cr)", "starting_structure": "a calculated one from the Materials Project"}, "ground_state": {"method": "r²SCAN+U", "program": "dft", "energy_above_hull_meV_per_atom": 75, "magnetic_order": "antiferromagnetic"}, "notes_on_the_results": {"notes": ["The anisotropy is not settled, since the spins' response to spin–orbit coupling comes out unstable. An unstable response may be the method's fault, or the calculated collinear order may be no minimum.", "The remaining notes are on the crystal's structure and ground state.", "In its magnetic order, a distortion shifts atoms by up to 0.01 Å, which is averaged out in the structure that is given."]}, "run_times": {"this_calculation": ["r²SCAN single point with force-theorem magnetic anisotropy, stopped by an error, 3 runs (28 atoms, 32 k-points, spin-polarised): 2.5 to 5.6 min each on 16 vCPUs (Intel Xeon), summing to 11 min."]}}